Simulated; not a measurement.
{"title": "Solution and diffusion of Cl in amorphous W₄N", "host": "amorphous W₄N", "guest": "Cl", "method": "Plane-wave PAW DFT in VASP 6.6.1, as means over periodic cells of 100 to 120 atoms that learned potentials quenched. The learned potential PET-MAD-S 1.6 mapped the guest's sites and hops. r²SCAN chose among them, and relaxed the lowest site and the highest saddle. PBEsol and RPBE are single points on those structures, scaled to their own volumes of the host, and may themselves prefer others. The searches, relaxations and vibrations used 400 eV, the k-point (¼, ¼, ¼), Gaussian smearing of 0.15 eV and, for most elements, cheaper PAW files. The final single points used 500 eV, a shifted 2×2×2 mesh and smearing of 0.1 eV, extrapolated to none, with the files N_GW_new, Cl_h, W_sv. Atoms were moved without spin. r²SCAN's final run was repeated from starting moments for the glass alone, and for another structure if that or a rough test of its own gained over 0.01 eV. The lower counts, and the other methods have no spin. r²SCAN favours moments, so a few μB in a cell needn't mean that the real glass is magnetic. The potential's own forces on the glass alone were subtracted from it, and we added weak springs against the glass's rearrangements, which it puts too low. Sites and tops were ranked by DFT's single points, less the potential's estimate of their further relaxation, and it also chose the steps of DFT's relaxations. The highest saddle was converged on DFT's forces, has a negative curvature along its mode, and was relaxed to both sides. The energies of the other sites and tops are r²SCAN's single points at structures that the potential relaxed, and so are too high, and can lie over the converged saddle. The chain's neighbours and jumps are all the potential's, and its sample of places is spread evenly over the potential's ranking.", "lab_check": "This sort of case hasn't been checked against measurements. For H in metallic glasses, the same calculation mostly gave barriers that were too high, by 30 to 80%, and too low a D.", "known_errors": "Six cells with H, O or F were repeated in r²SCAN in four ways: on a 3×3×3 mesh, at 600 eV with more exact PAW files, relaxed on the final settings, and in a second program (our DFT code). The activation energy of diffusion moved by at most 0.08 eV or 6%, and the solution energy by at most 0.03 eV or 14% for H, and 0.11 eV or 3% for O and F. The search can err by more. A harder map, from another seed, changed neither energy in three cells with H. In six with O or F it left the solution energy alone, and changed the activation energy by −7 to +3%, or once by −13% through a fall of the glass's own. In three with Cl it moved the solution energy by −0.9 to +0.2 eV (up to 70%), and the activation energy by −8 to +39%. Relaxing four more sites in DFT gave a lower total energy in 2 of 12 cells with O or F, by 8 and 24% of the activation energy, perhaps through falls of the glass's own. No other guest had these tests. They came before a further search, with the guest in each host atom's place, which a cell names if it had it. Between the cells of one glass, the activation energy of diffusion has a standard deviation of about 15%. The solution energy's is 0.06 eV for H in alloys and 0.2 eV in nitrides and carbides (of a typical 0.4 eV), 0.2 to 0.3 eV for N, O and F (about 10%), 0.3 to 0.4 eV for B, C and Cl (35 to 50%), and 0.2, 0.45 and 0.7 eV for He, S and Ar (about 20%). Br's is 0.7 eV, as large as its typical value. A smaller difference between two hosts may be chance.", "the_host": {"cells": "3 periodic cells with no surface, chosen from four or five for a low energy and no strong Bragg peak, though so small a cell can be partly ordered or demixed. Learned potentials quenched them from the melt (NEP89, under 1 GPa, at about 200 and 600 K/ps; PET-MAD-S 1.6 at about 1000 K/ps), with springs to keep hot anions from pairing. The learned PET-MAD-S 1.6 annealed each briefly and kept whichever of 550 or more local disturbances, swaps of unlike atoms among them, lowered it, and r²SCAN relaxed it to about zero stress, in our DFT code, which also gave its density and modulus. Such a glass can still settle further, and a deposited film can be more porous, less pure or crystalline.", "atoms_in_a_cell": {"N": 20, "W": 80}, "density_g_cm3": 17.42, "rough_bulk_modulus_GPa": 300.0}, "definitions": "The guest is one added, neutral atom in a cell of fixed size. No atom is taken out, so a slow reaction with the film could end lower. Its solution energy is that of the lowest site found, over the glass and one atom's share of Cl₂ gas, in the same method. The activation energy of permeation is that of the highest saddle on the lowest chain of hops found that repeats without end, in whichever direction is easiest, from the same zero, and can be negative. That of diffusion is the difference of the two. Both are for a dilute guest that has found the lowest site, with no pores, surfaces or other guests, and none of the three includes vibrations. A chain restores the glass once in each period, so any easier way that leaves it changed, as by trading places with its atoms, is missed. Sites at which the potential shows that the glass has had a fall of its own aren't used. Where DFT still finds that the glass's moves at the site or the saddle lower it without the guest, that energy counts from the lower glass. The guest's own damage can hide such a fall, and none is taken out of the total energies of the chain and the other places. Vibrations are the guest's own, harmonic, with the host held, and at the saddle the two highest count. All three can be real there, since the unstable mode also moves the host. A zero-point term is to be added to its energy. D can be off by several orders of magnitude, and by most when cold. It's the chain's mean squared jump times the quantum harmonic rate from the lowest site over the highest saddle, with no tunnelling, no other sites filled and no other saddles. Its mean over the cells is geometric. A partial volume comes from the rise in pressure and the host's rough bulk modulus, and so does the estimated change at a relaxed volume, which isn't included in any value. Neighbours are at most 15% farther than the nearest atom, or 28% once each distance is divided by the sum of the two covalent radii. atoms_near gives the x, y and z from the guest, in Å, of the atoms within 3.4 Å. Charges are Bader's.", "means_over_the_cells": {"solution_energy_eV": {"PBEsol": 0.46, "RPBE": 1.24}, "activation_energy_of_permeation_eV": {"r²SCAN": 3.94, "PBEsol": 3.59, "RPBE": 4.2}, "activation_energy_of_diffusion_eV": {"r²SCAN": 3.19, "PBEsol": 3.13, "RPBE": 2.96}, "zero-point_terms_eV": {"r²SCAN": {"solution_energy": 0.04, "activation_energy_of_permeation": 0.03, "activation_energy_of_diffusion": -0.01}}, "log10_of_D_in_m²_per_s": {"25 °C": {"r²SCAN": -60.8, "PBEsol": -59.8, "RPBE": -56.9, "spread": 3.9}, "100 °C": {"r²SCAN": -49.9, "PBEsol": -49.2, "RPBE": -46.8, "spread": 3.1}, "400 °C": {"r²SCAN": -30.8, "PBEsol": -30.3, "RPBE": -29.0, "spread": 1.7}}, "log10_of_the_ideal_gas's_pressure_in_bar_that_half_fills_the_lowest_site": {"25 °C": {"r²SCAN": 36.2, "PBEsol": 26.2, "RPBE": 52.6, "spread": 26.3}, "100 °C": {"r²SCAN": 30.9, "PBEsol": 22.9, "RPBE": 44.0, "spread": 21.0}, "400 °C": {"r²SCAN": 21.4, "PBEsol": 16.9, "RPBE": 28.6, "spread": 11.7}}}, "methods_agree_on_the_sign_of": {"solution_energy": true, "activation_energy_of_permeation": true}, "methods'_spread_as_a_%_of_the_activation_energy_of_diffusion": 7, "by_cell": {"cell 1": {"search": "On the potential, 220 starts, 100 shakes of the lower sites and 687 rough paths gave sites at 115 places over 1 Å apart, and 62 saddles. No saddles were found to join 23 of the paths that were refined, which count by their highest points. In its further search for the lowest site, 802 starts had the guest in a host atom's place, and that atom in a hole beside it.", "solution_energy_eV": {"PBEsol": 0.71, "RPBE": 1.41}, "activation_energy_of_permeation_eV": {"r²SCAN": 4.24, "PBEsol": 3.86, "RPBE": 4.41}, "activation_energy_of_diffusion_eV": {"r²SCAN": 3.21, "PBEsol": 3.15, "RPBE": 2.99}, "r²SCAN": {"lowest_site": {"neighbours_Å": "W 2.41, W 2.44, W 2.46, W 2.54, N 2.76, W 2.91, W 2.94", "charge_e": -0.77, "cell's_moment_μB": {"with_the_guest": 0.0, "glass_alone": 0.0}, "wavenumbers_per_cm": "228, 296, 335", "partial_volume_Å³": 14.2, "estimated_change_at_a_relaxed_volume_eV": -0.27, "host's_largest_move_Å": "N 2.85", "without_the_guest": "the glass relaxes to another state, at +0.64 eV on the searches' settings", "atoms_near": "W 1.50 0.53 -1.81; W -0.77 -2.32 0.10; W 1.92 -1.53 0.14; W -1.14 0.89 2.09; N 0.93 0.78 2.48; N -1.47 -0.21 -2.35; N 0.66 -2.24 1.61; W 1.39 2.29 1.12; W -2.22 1.47 -1.24; W -0.13 -1.77 -2.79"}, "highest_saddle": {"neighbours_Å": "W 2.33, W 2.39, W 2.47, W 2.52, N 2.60, W 2.71, W 2.97", "charge_e": -0.8, "cell's_moment_μB": {"with_the_guest": 0.0, "glass_alone": 0.0}, "wavenumbers_per_cm": "165, 304, 387", "partial_volume_Å³": 15.8, "estimated_change_at_a_relaxed_volume_eV": -0.31, "host's_largest_move_Å": "N 1.44", "without_the_guest": "the glass relaxes to another state, at +1.59 eV on the searches' settings", "atoms_near": "W 2.13 -0.95 -0.12; W -2.35 -0.15 -0.45; W 0.46 1.88 1.53; W -0.78 -2.24 0.86; N 0.93 2.37 -0.52; W 0.73 0.51 -2.55; N 1.19 -2.14 1.53; W -1.71 -0.06 2.42; N 0.26 -2.89 -0.98; W -0.87 3.05 -0.69; W -1.33 -2.20 -2.13"}, "total_energies_over_the_lowest_site's_on_the_searches'_settings_eV": {"an_even_sample_of_the_places": [["6 W", 1.61], ["1 N, 5 W", 2.17], ["3 N, 4 W", 2.7], ["7 W", 2.72], ["1 N, 5 W", 3.79], ["2 N, 6 W", 3.32], ["4 W", 4.13], ["6 W", 3.74], ["6 W", 4.65], ["2 N, 4 W", 5.72]], "one_period_of_the_chain": [{"from": "1 N, 7 W", "site_eV": 3.32, "jump_Å": 0.7, "through": "1 N, 6 W", "converged_saddle_eV": 3.05}, {"from": "5 W", "site_eV": 3.06, "jump_Å": 0.4, "saddle": "none on the potential"}, {"from": "2 N, 5 W", "site_eV": 3.53, "jump_Å": 1.2, "through": "2 N, 7 W", "rough_path's_top_eV": 3.55}, {"from": "3 N, 6 W", "site_eV": 2.63, "jump_Å": 2.4, "through": "1 N, 4 W", "converged_saddle_eV": 2.72}, {"from": "1 N, 4 W", "site_eV": 2.62, "jump_Å": 0.8, "saddle": "none on the potential"}, {"from": "1 N, 5 W", "site_eV": 2.54, "jump_Å": 0.1, "through": "1 N, 5 W", "top_eV": 2.11}, {"from": "1 N, 5 W", "site_eV": 2.06, "jump_Å": 0.5, "through": "1 N, 5 W", "top_eV": 2.56}, {"from": "1 N, 5 W", "site_eV": 2.58, "jump_Å": 1.1, "through": "5 W", "top_eV": 2.69}, {"from": "4 W", "site_eV": 2.59, "jump_Å": 1.2, "through": "5 W", "top_eV": 3.14}, {"from": "1 N, 6 W", "site_eV": 3.08, "jump_Å": 0.6, "through": "1 N, 6 W", "top_eV": 3.22}, {"from": "6 W", "site_eV": 2.99, "jump_Å": 2.7, "through": "4 W", "converged_saddle_eV": 2.77}, {"from": "7 W", "site_eV": 1.67, "jump_Å": 3.5, "through": "6 W", "rough_path's_top_eV": 3.06}, {"from": "1 N, 6 W", "site_eV": 1.93, "jump_Å": 0.0, "through": "1 N, 6 W", "top_eV": 1.87}, {"from": "1 N, 6 W", "site_eV": 1.15, "jump_Å": 1.3, "through": "1 N, 4 W", "top_eV": 1.23}, {"from": "2 N, 5 W", "site_eV": 0.41, "jump_Å": 1.4, "through": "1 N, 4 W", "top_eV": 1.78}, {"from": "1 N, 5 W", "site_eV": 1.88, "jump_Å": 1.0, "through": "1 N, 4 W", "top_eV": 2.23}, {"from": "2 N, 5 W", "site_eV": 1.29, "jump_Å": 0.1, "through": "2 N, 5 W", "top_eV": 1.44}, {"from": "2 N, 5 W", "site_eV": 1.17, "jump_Å": 0.1, "saddle": "none on the potential"}, {"from": "2 N, 5 W", "site_eV": 1.26, "jump_Å": 0.8, "through": "2 N, 5 W", "top_eV": 1.5}, {"from": "6 W", "site_eV": 0.39, "jump_Å": 1.4, "through": "1 N, 6 W", "rough_path's_top_eV": 2.37}, {"from": "1 N, 5 W", "site_eV": 1.65, "jump_Å": 0.5, "saddle": "none on the potential"}, {"from": "2 N, 6 W", "site_eV": 2.81, "jump_Å": 0.6, "through": "1 N, 6 W", "top_eV": 3.26}, {"from": "1 N, 6 W", "site_eV": 2.75, "jump_Å": 1.0, "through": "1 N, 6 W", "top_eV": 3.13}, {"from": "4 W", "site_eV": 1.95, "jump_Å": 1.8, "through": "6 W", "rough_path's_top_eV": 3.18}]}}}, "cell 2": {"search": "On the potential, 220 starts, 100 shakes of the lower sites and 700 rough paths gave sites at 103 places over 1 Å apart, and 61 saddles. No saddles were found to join 17 of the paths that were refined, which count by their highest points. Of its 193 minima, 1 wasn't used, as the glass there had made a move that, on the potential, also lowers it without the guest. In its further search for the lowest site, 809 starts had the guest in a host atom's place, and that atom in a hole beside it.", "solution_energy_eV": {"PBEsol": 0.67, "RPBE": 1.37}, "activation_energy_of_permeation_eV": {"r²SCAN": 4.4, "PBEsol": 4.08, "RPBE": 4.61}, "activation_energy_of_diffusion_eV": {"r²SCAN": 3.48, "PBEsol": 3.41, "RPBE": 3.23}, "r²SCAN": {"lowest_site": {"neighbours_Å": "W 2.39, W 2.43, W 2.53, W 2.54, W 2.55, W 2.61, W 2.95", "charge_e": -0.81, "cell's_moment_μB": {"with_the_guest": 0.0, "glass_alone": 0.0}, "wavenumbers_per_cm": "270, 315, 345", "partial_volume_Å³": 15.4, "estimated_change_at_a_relaxed_volume_eV": -0.3, "host's_largest_move_Å": "N 2.83", "without_the_guest": "the glass relaxes to another state, at +0.08 eV on the searches' settings", "atoms_near": "W 0.93 -1.20 -1.84; W 2.18 0.16 1.07; W 0.45 -2.40 0.68; W 0.33 1.39 -2.10; W -1.81 -0.77 1.63; W -2.12 1.41 -0.59; N -1.61 -2.28 0.18; N -0.41 0.31 2.78; N 1.39 2.15 1.21; W -0.56 2.18 1.91; N -2.40 1.31 1.51; W -1.55 -0.05 -2.95; W 2.14 2.55 -0.66"}, "highest_saddle": {"neighbours_Å": "W 2.25, W 2.28, W 2.40, W 2.47", "charge_e": -0.85, "cell's_moment_μB": {"with_the_guest": 0.0, "glass_alone": 0.0}, "wavenumbers_per_cm": "117, 298, 480", "partial_volume_Å³": 19.8, "estimated_change_at_a_relaxed_volume_eV": -0.45, "host's_largest_move_Å": "W 0.81", "without_the_guest": "the glass relaxes back", "atoms_near": "W 0.11 -1.59 1.60; W 0.82 2.09 -0.39; W -2.02 -0.07 -1.30; W 0.07 -2.15 -1.21; W 0.33 0.96 -2.71; N -2.86 -0.09 0.60; W 2.44 -0.32 -1.60; W -2.10 1.78 1.16; N 2.19 1.89 1.31; W -2.32 -2.10 0.68"}, "total_energies_over_the_lowest_site's_on_the_searches'_settings_eV": {"an_even_sample_of_the_places": [["6 W", 1.1], ["6 W", 2.27], ["5 W", 2.6], ["6 W", 2.85], ["1 N, 4 W", 3.03], ["1 N, 5 W", 3.72], ["1 N, 4 W", 4.15], ["5 W", 3.91], ["5 W", 4.52], ["1 N, 5 W", 5.3]], "one_period_of_the_chain": [{"from": "5 W", "site_eV": 2.6, "jump_Å": 3.0, "through": "4 W", "converged_saddle_eV": 3.33}, {"from": "6 W", "site_eV": 2.85, "jump_Å": 1.4, "through": "6 W", "top_eV": 2.83}, {"from": "1 N, 6 W", "site_eV": 2.35, "jump_Å": 1.3, "through": "7 W", "top_eV": 2.87}, {"from": "6 W", "site_eV": 2.87, "jump_Å": 0.6, "through": "1 N, 6 W", "top_eV": 3.04}, {"from": "2 N, 6 W", "site_eV": 2.9, "jump_Å": 2.0, "through": "1 N, 4 W", "rough_path's_top_eV": 3.18}, {"from": "6 W", "site_eV": 1.68, "jump_Å": 2.1, "through": "3 N, 7 W", "rough_path's_top_eV": 3.23}, {"from": "2 N, 6 W", "site_eV": 1.81, "jump_Å": 0.3, "through": "3 N, 6 W", "top_eV": 2.64}, {"from": "2 N, 5 W", "site_eV": 1.68, "jump_Å": 0.8, "through": "1 N, 4 W", "top_eV": 1.97}, {"from": "1 N, 4 W", "site_eV": 1.71, "jump_Å": 1.5, "through": "1 N, 5 W", "top_eV": 1.88}, {"from": "5 W", "site_eV": 0.53, "jump_Å": 2.2, "through": "2 N, 7 W", "top_eV": 2.78}, {"from": "1 N, 4 W", "site_eV": 1.0, "jump_Å": 1.8, "saddle": "none on the potential"}, {"from": "2 N, 6 W", "site_eV": 2.74, "jump_Å": 1.1, "through": "2 N, 5 W", "top_eV": 2.92}, {"from": "2 N, 4 W", "site_eV": 2.88, "jump_Å": 1.5, "through": "1 N, 4 W", "top_eV": 3.33}]}}}, "cell 3": {"search": "On the potential, 220 starts, 100 shakes of the lower sites and 688 rough paths gave sites at 103 places over 1 Å apart, and 71 saddles. No saddles were found to join 26 of the paths that were refined, which count by their highest points. In its further search for the lowest site, 803 starts had the guest in a host atom's place, and that atom in a hole beside it.", "solution_energy_eV": {"PBEsol": 0.01, "RPBE": 0.93}, "activation_energy_of_permeation_eV": {"r²SCAN": 3.19, "PBEsol": 2.84, "RPBE": 3.58}, "activation_energy_of_diffusion_eV": {"r²SCAN": 2.87, "PBEsol": 2.83, "RPBE": 2.65}, "r²SCAN": {"lowest_site": {"neighbours_Å": "W 2.38, W 2.38, W 2.55, W 2.57, N 2.64, N 2.68, N 2.69, N 2.70", "charge_e": -0.68, "cell's_moment_μB": {"with_the_guest": 0.0, "glass_alone": 0.0}, "wavenumbers_per_cm": "261, 327, 352", "partial_volume_Å³": 7.9, "estimated_change_at_a_relaxed_volume_eV": -0.11, "host's_largest_move_Å": "N 1.47", "without_the_guest": "the glass relaxes to another state, at +0.30 eV on the searches' settings", "atoms_near": "W 1.19 -2.06 0.04; W -1.94 -0.84 1.09; W 1.30 -0.31 2.17; W -1.54 -0.56 -1.98; N -0.04 2.64 0.01; N 0.02 1.17 2.41; N -0.05 -2.01 -1.79; N 1.52 1.10 -1.94; N -1.75 1.49 -1.76; W 2.95 0.80 -0.45; W 1.40 -0.78 -2.73; W -1.30 2.46 1.57"}, "highest_saddle": {"neighbours_Å": "W 2.29, W 2.33, W 2.37, N 2.58, W 2.58, W 2.83, W 2.90", "charge_e": -0.83, "cell's_moment_μB": {"with_the_guest": 0.0, "glass_alone": 0.0}, "wavenumbers_per_cm": "121, 303, 403", "partial_volume_Å³": 14.4, "estimated_change_at_a_relaxed_volume_eV": -0.26, "host's_largest_move_Å": "W 1.15", "without_the_guest": "the glass relaxes to another state, at +0.03 eV on the searches' settings", "atoms_near": "W -2.06 0.40 0.90; W 1.86 0.01 1.40; W -1.10 -1.48 -1.49; N 1.16 1.38 -1.84; W -0.88 1.93 -1.47; W -0.97 -2.28 1.37; W 1.56 2.44 -0.15; N -1.23 0.22 -2.74; W 2.61 -0.16 -1.66; W -0.11 -0.40 3.21"}, "total_energies_over_the_lowest_site's_on_the_searches'_settings_eV": {"an_even_sample_of_the_places": [["2 N, 4 W", 1.2], ["1 N, 4 W", 1.94], ["1 N, 5 W", 2.77], ["2 N, 7 W", 3.08], ["5 W", 3.54], ["1 N, 6 W", 3.64], ["1 N, 5 W", 4.18], ["2 N, 5 W", 4.5], ["1 N, 4 W", 4.7], ["6 W", 4.74]], "one_period_of_the_chain": [{"from": "6 W", "site_eV": 1.55, "jump_Å": 1.9, "through": "1 N, 6 W", "converged_saddle_eV": 2.87}, {"from": "1 N, 5 W", "site_eV": 3.06, "jump_Å": 2.3, "through": "4 W", "top_eV": 3.2}, {"from": "1 N, 7 W", "site_eV": 2.66, "jump_Å": 1.9, "through": "5 W", "rough_path's_top_eV": 3.13}, {"from": "1 N, 4 W", "site_eV": 1.52, "jump_Å": 2.3, "through": "3 N, 6 W", "rough_path's_top_eV": 1.4}, {"from": "3 N, 5 W", "site_eV": 1.01, "jump_Å": 0.5, "through": "4 N, 5 W", "top_eV": 1.68}, {"from": "4 N, 6 W", "site_eV": 1.11, "jump_Å": 0.1, "through": "4 N, 6 W", "top_eV": 1.14}, {"from": "4 N, 6 W", "site_eV": 1.2, "jump_Å": 1.8, "through": "3 N, 6 W", "rough_path's_top_eV": 2.44}, {"from": "2 N, 4 W", "site_eV": 1.2, "jump_Å": 0.1, "through": "2 N, 4 W", "top_eV": 1.14}, {"from": "2 N, 5 W", "site_eV": 1.1, "jump_Å": 0.8, "through": "1 N, 4 W", "top_eV": 2.08}, {"from": "2 N, 5 W", "site_eV": 1.37, "jump_Å": 2.4, "through": "2 N, 3 W", "rough_path's_top_eV": 3.28}, {"from": "2 N, 4 W", "site_eV": 2.4, "jump_Å": 0.6, "through": "2 N, 5 W", "top_eV": 2.35}, {"from": "3 N, 5 W", "site_eV": 2.13, "jump_Å": 0.1, "through": "2 N, 5 W", "top_eV": 2.41}, {"from": "2 N, 5 W", "site_eV": 2.55, "jump_Å": 0.1, "through": "2 N, 5 W", "top_eV": 2.65}, {"from": "3 N, 5 W", "site_eV": 2.64, "jump_Å": 1.6, "through": "2 N, 5 W", "top_eV": 3.02}, {"from": "5 W", "site_eV": 2.32, "jump_Å": 0.5, "through": "4 W", "top_eV": 3.0}, {"from": "5 W", "site_eV": 1.74, "jump_Å": 0.1, "through": "5 W", "top_eV": 1.72}, {"from": "6 W", "site_eV": 1.51, "jump_Å": 1.1, "through": "2 N, 6 W", "rough_path's_top_eV": 2.77}, {"from": "1 N, 6 W", "site_eV": 0.99, "jump_Å": 0.2, "through": "1 N, 6 W", "top_eV": 1.5}, {"from": "1 N, 6 W", "site_eV": 1.14, "jump_Å": 0.2, "through": "1 N, 6 W", "top_eV": 1.32}, {"from": "1 N, 6 W", "site_eV": 0.98, "jump_Å": 0.1, "through": "6 W", "top_eV": 1.81}, {"from": "1 N, 6 W", "site_eV": 0.73, "jump_Å": 0.2, "through": "1 N, 6 W", "top_eV": 0.81}, {"from": "1 N, 6 W", "site_eV": 0.8, "jump_Å": 0.2, "through": "1 N, 6 W", "top_eV": 0.94}, {"from": "1 N, 6 W", "site_eV": 0.84, "jump_Å": 0.2, "through": "1 N, 6 W", "top_eV": 1.22}, {"from": "6 W", "site_eV": 0.7, "jump_Å": 0.1, "through": "1 N, 6 W", "top_eV": 0.82}, {"from": "1 N, 6 W", "site_eV": 0.84, "jump_Å": 2.8, "through": "4 W", "rough_path's_top_eV": 2.34}, {"from": "6 W", "site_eV": 1.28, "jump_Å": 0.4, "through": "7 W", "top_eV": 2.28}, {"from": "6 W", "site_eV": 2.24, "jump_Å": 0.2, "saddle": "none on the potential"}]}}}}, "doubts": ["Some of these results are doubtful; see the notes after them."], "notes_on_the_results": {"doubts": ["In cell 1, at the lowest site one of the host's N atoms has moved 2.9 Å, to another place. The search can miss lower sites of that sort, and the way to this one wasn't calculated.", "In cell 1, the motion across the highest saddle is chiefly that of the host's atoms, so the guest's own vibrations give a poor prefactor.", "In cell 2, at the lowest site one of the host's N atoms has moved 2.8 Å, to another place. The search can miss lower sites of that sort, and the way to this one wasn't calculated."]}, "run_times": ["r²SCAN relaxation of the glass alone, in VASP, 3 runs (100 atoms): 250 to 698 s each on 16 vCPUs (AMD EPYC, Intel Xeon).", "a map of the guest's sites and hops on the learned potential PET-MAD-S 1.6, 3 runs (101 atoms): 5,777 to 6,677 s each on 32 vCPUs (AMD EPYC, Intel Xeon).", "r²SCAN single points, relaxations and vibrations at the guest's sites, in VASP, 5 runs (101 atoms): 652 to 2,730 s each on 32 vCPUs (AMD EPYC, Intel Xeon).", "final r²SCAN single point without spin, in VASP, 9 runs (100 to 101 atoms): 711 to 1,551 s each on 32 vCPUs (AMD EPYC, Intel Xeon).", "final r²SCAN single point with spin, in VASP, 3 runs (100 atoms): 1,905 to 3,419 s each on 32 vCPUs (AMD EPYC, Intel Xeon).", "r²SCAN single points with and without spin, in VASP, 6 runs (101 atoms): 494 to 674 s each on 16 vCPUs (AMD EPYC, Intel Xeon).", "final PBEsol single point without spin, in VASP, 9 runs (100 to 101 atoms): 486 to 697 s each on 32 vCPUs (AMD EPYC, Intel Xeon).", "final RPBE single point without spin, in VASP, 9 runs (100 to 101 atoms): 614 to 941 s each on 32 vCPUs (AMD EPYC, Intel Xeon).", "r²SCAN relaxation of the glass with its guest taken out, in VASP, 6 runs (100 atoms): 530 to 1,274 s each on 16 vCPUs (AMD EPYC).", "r²SCAN single points, saddles and vibrations along the guest's chains of hops, in VASP, 3 runs (101 atoms): 5,096 to 36,413 s each on 32 vCPUs (AMD EPYC, Intel Xeon).", "the guest in the host's atoms' places, on the learned potential PET-MAD-S 1.6, 3 runs (101 atoms): 857 to 1,978 s each on 32 vCPUs (AMD EPYC, Intel Xeon).", "r²SCAN single points of the guest's gas or crystal, in VASP (2 atoms): 239 s on 16 vCPUs (AMD EPYC).", "PBEsol single points of the guest's gas or crystal, in VASP (2 atoms): 205 s on 16 vCPUs (AMD EPYC).", "RPBE single points of the guest's gas or crystal, in VASP (2 atoms): 205 s on 16 vCPUs (AMD EPYC)."]}